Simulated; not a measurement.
{"material": "amorphous Ta₀.₆Y₀.₄O₂.₁ on 4H-SiC", "family": "amorphous insulators on GaN and silicon carbide", "design": {"channel": "4H-SiC", "host": "Ta", "guest": "Y", "share": 0.4, "nitrogen": 0}, "what": "one cell of amorphous Ta₀.₆Y₀.₄O₂.₁", "formula": "Ta19Y13O67", "method": "Quenched from the melt with the learned potential PET-MAD, which also gave the vibrations, and relaxed with its cell in r²SCAN (our DFT code). The gap with vibrations is from one snapshot, so its difference from the gap at rest is noisy. A gap is at Γ. It passes over one filled level for every 20 anions, and up to as many empty ones that are spread over fewer than ten atoms. The optical permittivity is from r²SCAN in VASP.", "check_against_measurements": {"summary": "Barriers for holes were compared with 18 photoemission values from three groups, mostly of simple oxides on GaN. A change of insulator within one group's values was 0.63 eV off, against 1.03 eV for predicting no change, but among the metal oxides alone it was hardly better than predicting no change. Barriers for electrons failed the same check (1.6 eV off, no better than no change), and oxynitrides, the interface's own dipole and the other properties are unchecked.", "properties": {"barrier for holes": {"bar": "missed, with an error in a change of 0.63 eV, where 0.5 was allowed and predicting no change gives 1.03", "least_change_taken_as_resolved": "0.65 eV"}}, "failed": {"barrier for electrons": "an error in a change of 1.63 eV, against a bar of 0.50 and 1.60 for predicting no change"}}, "known_limit": "Against 12 measured cases on GaN and SiC, ten of this method's conduction edges were within about 0.8 eV, as often high as low. MgO's was about 3 eV too low, and that of an oxide of Al and Ti 1.5 eV too high. So a change in the barrier for electrons between insulators was no better than predicting none.", "caveats": ["By our own rule, a cell is partly crystallised if its cations' strongest Bragg peak is over half a perfect crystal's. Glassy ones have 0.15 to 0.4 of it, and some lie between.", "The hybrid's gaps of these glasses can miss those of real films by about 2 eV either way. Silica's is 9.9 eV against a measured 8.9 (Afanas'ev and Stesmans, 2000), and MgO's barriers on GaN are 2.3 eV for holes and 0.1 for electrons, against a measured 1.2 and 2.8 (Supardan and colleagues, 2019)."], "quench_ps": 13.8, "partly_crystallised": false, "density_g_cm3": 6.617, "optical_permittivity_zz": 3.854, "gap_ev": {"r2scan": 4.165, "hse06": 5.258, "dielectric_dependent_pbe0": 6.116, "dielectric_dependent_pbe0_with_vibrations": 5.906}, "cations": {"Ta": {"anions_around": 5.526, "median_bond_angstrom": 1.958}, "Y": {"anions_around": 6.923, "median_bond_angstrom": 2.329}}, "largest_force_left_ev_angstrom": 0.033, "structure_from_learned_potential": {"lattice_angstrom": [[11.25, 0.0, 0.0], [0.0, 11.25, 0.0], [0.0, 0.0, 11.25]], "sites_fractional": [["O", 0.0647, 0.6484, 0.6481], ["O", 0.4472, 0.1797, 0.3112], ["O", 0.978, 0.386, 0.5841], ["Ta", 0.6092, 0.042, 0.0641], ["Ta", 0.5607, 0.3136, 0.2958], ["O", 0.7411, 0.9407, 0.0394], ["Y", 0.5931, 0.8177, 0.2933], ["Ta", 0.1569, 0.1854, 0.9169], ["O", 0.7924, 0.5482, 0.9774], ["O", 0.4488, 0.6963, 0.7092], ["Y", 0.4199, 0.398, 0.9747], ["O", 0.6567, 0.9891, 0.3912], ["O", 0.9889, 0.2198, 0.87], ["Ta", 0.2798, 0.747, 0.3696], ["O", 0.6643, 0.1461, 0.1885], ["O", 0.7568, 0.7331, 0.2013], ["O", 0.9279, 0.7737, 0.8253], ["O", 0.5503, 0.8007, 0.4924], ["O", 0.8777, 0.0395, 0.4499], ["O", 0.4302, 0.4297, 0.6061], ["Ta", 0.3255, 0.3632, 0.7116], ["Y", 0.5537, 0.107, 0.7854], ["O", 0.014, 0.6366, 0.0096], ["O", 0.9043, 0.2499, 0.3342], ["O", 0.9851, 0.8497, 0.2315], ["O", 0.9239, 0.5904, 0.4661], ["O", 0.862, 0.3026, 0.059], ["O", 0.2651, 0.2656, 0.0121], ["Ta", 0.6053, 0.9461, 0.5485], ["O", 0.3063, 0.6467, 0.4984], ["Y", 0.8713, 0.1075, 0.994], ["O", 0.787, 0.3675, 0.7828], ["Ta", 0.3008, 0.0097, 0.5383], ["O", 0.8546, 0.7937, 0.4139], ["Ta", 0.7948, 0.1297, 0.3203], ["Ta", 0.8209, 0.642, 0.3317], ["Y", 0.5161, 0.588, 0.5203], ["O", 0.7514, 0.882, 0.6131], ["O", 0.2005, 0.4624, 0.6258], ["Ta", 0.0801, 0.9796, 0.1495], ["O", 0.1578, 0.7122, 0.8465], ["O", 0.692, 0.0912, 0.6419], ["Y", 0.2659, 0.6403, 0.6994], ["Y", 0.0745, 0.9041, 0.793], ["Ta", 0.0661, 0.511, 0.5305], ["Y", 0.2108, 0.6733, 0.0467], ["O", 0.204, 0.6515, 0.2561], ["O", 0.0797, 0.0341, 0.3229], ["O", 0.2218, 0.2863, 0.2548], ["O", 0.1933, 0.8557, 0.1093], ["O", 0.8802, 0.0574, 0.1964], ["O", 0.6533, 0.5655, 0.6556], ["O", 0.6509, 0.704, 0.8644], ["O", 0.8873, 0.5221, 0.2272], ["O", 0.5805, 0.4577, 0.8905], ["O", 0.5174, 0.9569, 0.9192], ["Y", 0.8718, 0.7291, 0.6169], ["Ta", 0.8563, 0.0346, 0.6404], ["O", 0.4296, 0.7103, 0.3019], ["O", 0.4824, 0.4382, 0.3716], ["Y", 0.3538, 0.9437, 0.0313], ["O", 0.9911, 0.9275, 0.0074], ["O", 0.0355, 0.4509, 0.8212], ["O", 0.4586, 0.057, 0.5723], ["O", 0.2367, 0.918, 0.6594], ["O", 0.9284, 0.1862, 0.6434], ["O", 0.516, 0.9228, 0.1537], ["O", 0.4307, 0.2614, 0.7993], ["O", 0.2095, 0.0292, 0.8947], ["O", 0.9812, 0.9086, 0.5997], ["O", 0.5425, 0.9109, 0.7141], ["O", 0.1191, 0.8061, 0.4332], ["O", 0.4386, 0.3432, 0.1611], ["O", 0.1323, 0.446, 0.3937], ["O", 0.4471, 0.1272, 0.0536], ["O", 0.8625, 0.5823, 0.7485], ["O", 0.1913, 0.2527, 0.7639], ["Ta", 0.7002, 0.5332, 0.8097], ["Ta", 0.9395, 0.3269, 0.7461], ["O", 0.0644, 0.1322, 0.0629], ["O", 0.8998, 0.0122, 0.7984], ["O", 0.3114, 0.5199, 0.0821], ["O", 0.3221, 0.9157, 0.4012], ["Ta", 0.3427, 0.1926, 0.1803], ["O", 0.2102, 0.1429, 0.5116], ["Ta", 0.8017, 0.4416, 0.1056], ["Ta", 0.9909, 0.903, 0.3965], ["Y", 0.3016, 0.4713, 0.267], ["Ta", 0.0064, 0.6195, 0.8431], ["O", 0.6726, 0.1397, 0.9342], ["O", 0.6599, 0.4056, 0.1832], ["O", 0.6774, 0.2502, 0.393], ["O", 0.3185, 0.4838, 0.8241], ["Ta", 0.5125, 0.7908, 0.8311], ["O", 0.6761, 0.6108, 0.3922], ["O", 0.25, 0.0538, 0.1677], ["Y", 0.86, 0.7856, 0.0368], ["Y", 0.0869, 0.2387, 0.3884], ["O", 0.3818, 0.7658, 0.9407]]}, "structure_after_r2scan": {"lattice_angstrom": [[11.373, 0.333, 0.269], [0.333, 11.371, -0.096], [0.269, -0.096, 11.012]], "sites_fractional": [["O", 0.058, 0.6572, 0.6452], ["O", 0.4393, 0.1804, 0.3121], ["O", 0.0288, 0.3557, 0.5655], ["Ta", 0.606, 0.0411, 0.0661], ["Ta", 0.5506, 0.3076, 0.2956], ["O", 0.7423, 0.9386, 0.0504], ["Y", 0.602, 0.8152, 0.2833], ["Ta", 0.1649, 0.19, 0.9191], ["O", 0.7815, 0.5364, 0.9878], ["O", 0.4501, 0.6913, 0.7005], ["Y", 0.4218, 0.3942, 0.971], ["O", 0.6591, 0.9891, 0.3832], ["O", 0.9978, 0.2, 0.8605], ["Ta", 0.2974, 0.7548, 0.3537], ["O", 0.6644, 0.1479, 0.1849], ["O", 0.7784, 0.7282, 0.2159], ["O", 0.9286, 0.7832, 0.8337], ["O", 0.5498, 0.808, 0.4818], ["O", 0.8681, 0.0296, 0.4447], ["O", 0.444, 0.419, 0.6128], ["Ta", 0.3207, 0.3787, 0.7115], ["Y", 0.5351, 0.1013, 0.7918], ["O", 0.0169, 0.6373, 0.0112], ["O", 0.8939, 0.2405, 0.3431], ["O", 0.9882, 0.8569, 0.2281], ["O", 0.9014, 0.5677, 0.4973], ["O", 0.8587, 0.2963, 0.0521], ["O", 0.2568, 0.2729, 0.0238], ["Ta", 0.6006, 0.9478, 0.5429], ["O", 0.332, 0.6514, 0.4785], ["Y", 0.8634, 0.1101, 0.9879], ["O", 0.822, 0.371, 0.7714], ["Ta", 0.2981, 0.9945, 0.5449], ["O", 0.8826, 0.7718, 0.4215], ["Ta", 0.7882, 0.1266, 0.3202], ["Ta", 0.827, 0.6255, 0.3461], ["Y", 0.525, 0.5734, 0.5287], ["O", 0.747, 0.887, 0.6056], ["O", 0.2138, 0.4823, 0.6134], ["Ta", 0.0783, 0.9948, 0.1506], ["O", 0.1534, 0.72, 0.842], ["O", 0.6784, 0.0942, 0.6426], ["Y", 0.264, 0.6723, 0.6781], ["Y", 0.065, 0.9093, 0.7982], ["Ta", 0.064, 0.5139, 0.5361], ["Y", 0.219, 0.6785, 0.036], ["O", 0.2167, 0.6683, 0.2447], ["O", 0.0734, 0.0319, 0.3286], ["O", 0.2143, 0.2922, 0.2846], ["O", 0.1913, 0.8669, 0.104], ["O", 0.8857, 0.0601, 0.1882], ["O", 0.6638, 0.549, 0.6564], ["O", 0.6383, 0.689, 0.8607], ["O", 0.8838, 0.5005, 0.2379], ["O", 0.5907, 0.4388, 0.8898], ["O", 0.5233, 0.9452, 0.924], ["Y", 0.8659, 0.7351, 0.6308], ["Ta", 0.8431, 0.0394, 0.6381], ["O", 0.4396, 0.7262, 0.2646], ["O", 0.4725, 0.4379, 0.373], ["Y", 0.3584, 0.9445, 0.0428], ["O", 0.9983, 0.9417, 0.9987], ["O", 0.035, 0.4591, 0.7993], ["O", 0.4463, 0.0533, 0.5768], ["O", 0.2408, 0.887, 0.6595], ["O", 0.9299, 0.1779, 0.6275], ["O", 0.5138, 0.9337, 0.1627], ["O", 0.4091, 0.2619, 0.8049], ["O", 0.2291, 0.0399, 0.8866], ["O", 0.9746, 0.9093, 0.6002], ["O", 0.5367, 0.9061, 0.7105], ["O", 0.1351, 0.8147, 0.4327], ["O", 0.4294, 0.3406, 0.1624], ["O", 0.1243, 0.5045, 0.3835], ["O", 0.4417, 0.1265, 0.0519], ["O", 0.8584, 0.5982, 0.769], ["O", 0.1765, 0.2739, 0.7626], ["Ta", 0.709, 0.5182, 0.8117], ["Ta", 0.9737, 0.3114, 0.7352], ["O", 0.0652, 0.1415, 0.0604], ["O", 0.8801, 0.0165, 0.7977], ["O", 0.3116, 0.5209, 0.0799], ["O", 0.3291, 0.9213, 0.3936], ["Ta", 0.3312, 0.2, 0.1865], ["O", 0.1925, 0.1186, 0.5305], ["Ta", 0.7949, 0.4329, 0.113], ["Ta", 0.9944, 0.8947, 0.4018], ["Y", 0.2961, 0.479, 0.2695], ["Ta", 0.0085, 0.6244, 0.8414], ["O", 0.6628, 0.1319, 0.9287], ["O", 0.6498, 0.3994, 0.1852], ["O", 0.6651, 0.2457, 0.3955], ["O", 0.3167, 0.4971, 0.8262], ["Ta", 0.5094, 0.7852, 0.8265], ["O", 0.6751, 0.6101, 0.3934], ["O", 0.2425, 0.0644, 0.1729], ["Y", 0.8839, 0.7998, 0.0597], ["Y", 0.0701, 0.2202, 0.409], ["O", 0.3775, 0.7694, 0.9395]]}, "run_times": ["r²SCAN and HSE06 on the channel's crystal in our DFT code (8 atoms): 8 s on 16 vCPUs (Intel Xeon).", "melt, quench and vibrations of the glass with PET-MAD, 6 runs (99 atoms): 1,060 to 2,200 s each on 4 vCPUs (AMD EPYC, Intel Xeon).", "r²SCAN relaxation of the glass in our DFT code, 6 runs (99 atoms): 220 to 513 s each on 16 vCPUs (AMD EPYC, Intel Xeon).", "levels of the glass in our DFT code, once with HSE06 and twice with dielectric-dependent PBE0, 6 runs (99 atoms): 176 to 459 s each on 16 vCPUs (AMD EPYC, Intel Xeon).", "melt and quench of the insulator on the channel with PET-MAD, 10 runs (273 atoms): 1,175 to 2,125 s each on 16 vCPUs (AMD EPYC, Intel Xeon).", "r²SCAN relaxation of the stack in our DFT code, 10 runs (369 atoms): 215 to 579 s each on 16 vCPUs (AMD EPYC, Intel Xeon)."]}